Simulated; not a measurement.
{"formula": "MoAl3", "space_group": "Immm", "property": "magnetic ground state among collinear orders", "method": {"name": "r²SCAN", "program": "dft", "known_error": "On metals with no moment on V to Ni or in an f shell in our tests, it told rightly whether a magnet has a net moment or is an antiferromagnet in 4 of 7, gave moments to 7 of 18 that have no magnetic order, and made weak magnets' moments several times too large. Its competing phases and elements may have used any of our builds. Put on one zero, their energies agreed within 0.13 meV per atom in nine of ten, but about one magnetic run in fifty ended in another state."}, "notes": ["The moments are spins alone, and a site's is that within a sphere whose radius is about 0.4 of its atom's shortest bond.", "r²SCAN can give a metal moments that are too large, or that the real one lacks, and can choose the wrong order."], "caution": "Some of these results are doubtful; see the notes after them.", "structure": {"cell": {"a": 3.647, "b": 3.956, "c": 8.297}, "sites": [["Mo", "2a", 0, 0, 0], ["Al", "2c", 0.5, 0.5, 0], ["Al", "4j", 0.5, 0, 0.2491]], "relaxed_in": "r²SCAN", "starting_structure": "a calculated one from the Alexandria database"}, "values": {"magnetic_order": "antiferromagnetic", "kind_of_order_is_decided_in_this_method": true, "net_moment_μB_per_formula_unit": 0.0, "site_moments_μB": {"Mo": [0.52, -0.52]}, "list_of_orders": [{"order": "the ground state's order (spins opposed in all of the Mo–Mo pairs at 3.64 Å and half at 4.95 Å)", "energy_meV_per_magnetic_atom": -12.9}, {"order": "parallel spins", "energy_meV_per_magnetic_atom": 0}, {"order": "spins opposed in none of the Mo–Mo pairs at 3.64 Å and all at 4.95 Å", "energy_meV_per_magnetic_atom": 3.2}, {"order": "no moments", "energy_meV_per_magnetic_atom": 72}]}, "ground_state": {"method": "r²SCAN", "program": "dft", "energy_above_hull_meV_per_atom": 44}, "notes_on_the_results": {"notes": ["By their coarse meshes of k-points, the list's energies can be several meV off.", "The crystal lies 44 meV per atom above another structure of this formula, one from the Materials Project in space group C2/m.", "Spins are opposed in all of the Mo–Mo pairs at 3.65 Å and in none at 3.96 Å. The spins form alternating (101) layers, 3.3 Å apart.", "This is the lowest state found from six collinear starts. The list's distances and energies, per Mo, are from rougher runs with fewer k-points, on the structure relaxed from parallel spins. With the two compared states relaxed and with the full k-points, this state lies 12.8 meV per Mo below parallel spins."]}}